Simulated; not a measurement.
{"formula": "Ba2ScO3F", "space_group": "I4mm", "property": "elastic stiffness", "method": {"name": "r²SCAN, from the stresses under strains of about 1% with the atoms relaxed, at 0 K", "program": "dft", "known_error": "In our tests of r²SCAN on semiconductors and insulators without moments, the bulk modulus was typically 6% from the measured one (167 crystals), and the shear modulus 4%, mostly too high (57)."}, "notes": ["The constants are the independent ones, in Voigt's notation, with x along a and y in the plane of a and b.", "The first three moduli are a polycrystal's, as Hill's means of Reuss's and Voigt's bounds, and they give the sound speeds and the Debye temperature. The hydrostatic bulk modulus is a single crystal's, in the limit of zero pressure. The minimum conductivity is Cahill's estimate of what vibrations alone would carry in the same solid fully disordered, at high temperature, and isn't the crystal's.", "An elastically stable crystal can still have unstable vibrations.", "The remaining notes are on the crystal's structure and ground state.", "The gap in r²SCAN is typically 20 to 30% too narrow, by our tests."], "values": {"bulk_modulus_GPa": 94.6, "shear_modulus_GPa": 46.1, "young_modulus_GPa": 119, "poisson_ratio": 0.29, "elastically_stable": true, "elastic_constants_GPa": {"C11": 171, "C12": 63.8, "C13": 60.1, "C33": 145, "C44": 35.0, "C66": 67.1}, "density_g_per_cm3": 5.52, "hydrostatic_bulk_modulus_GPa": 94.3, "bulk_modulus_bounds_GPa": [94.3, 95.0], "shear_modulus_bounds_GPa": [44.7, 47.6], "universal_anisotropy_index": 0.34, "bulk_over_shear_modulus": 2.05, "young_moduli_along_x_y_z_GPa": [136, 136, 114], "linear_compressibilities_along_x_y_z_per_TPa": [3.17, 3.17, 4.28], "longitudinal_sound_speed_km_per_s": 5.32, "transverse_sound_speed_km_per_s": 2.89, "mean_sound_speed_km_per_s": 3.23, "debye_temperature_K": 376, "minimum_lattice_thermal_conductivity_W_per_m_K": 0.95}, "structure": {"cell": {"a": 4.148, "c": 13.523}, "sites": [["Ba", "2a", 0, 0, 0], ["Ba", "2a", 0, 0, 0.275], ["Sc", "2a", 0, 0, 0.6258], ["O", "2a", 0, 0, 0.4764], ["O", "4b", 0, 0.5, 0.1447], ["F", "2a", 0, 0, 0.8036]], "relaxed_in": "r²SCAN", "starting_structure": "a calculated one from the Materials Project"}, "ground_state": {"method": "r²SCAN", "program": "dft", "energy_above_hull_meV_per_atom": 0, "magnetic_order": "none"}, "run_times": {"this_property": ["r²SCAN relaxation in a fixed cell for the elastic constants, 5 runs (7 atoms, 147 k-points): from 9 s (3 steps) to 31 s (6 steps) on 4 vCPUs (AMD EPYC), summing to 1.9 min."]}}